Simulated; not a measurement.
{"formula": "Hg5Sb2Br5", "space_group": "P-1", "property": "orbital make-up of the electronic states", "method": {"name": "r²SCAN+rVV10, with Löwdin's projections of the states", "program": "our DFT code", "known_error": "In our tests on 61 crystals, our DFT code and VASP agreed within 0.05 eV on a centre and 1 point on a share nine times in ten, but another choice of orbitals often changes a share by 10 to 60% of itself, and typically moves a centre by 0.1 eV, or by 0.3 for an early metal's d and 0.7 for a metal's p."}, "notes": ["Our DFT code projects the states on free atoms' orbitals, made orthogonal by Löwdin's method, and our own script averages over energy, so counts and shares are approximate.", "A shell's centre is the mean energy of the middle 80% of its filled states, over all its element's atoms, and its marks are the means around their 10% and 90% points. Its count includes its share of the bonds, so a formally empty shell has one too.", "Energies are from the Fermi level, and states are counted down to −17 eV. A shell may have gaps between its marks, so its centre is a mean and needn't be a level. Weight in a distant band can pull a mark far out, and the centre too.", "Densities of states are of both spins, and are converged to about 5%, except beside narrow peaks and in dips. Those at the Fermi level are averaged over about 0.1 eV, so beside a steep edge they take in its tail.", "These states are calculated without spin–orbit coupling, which would split Br 4p, Hg 5d and Sb 5p."], "caution": "Some of these results are doubtful; see the notes after them.", "values": {"filled_shells": {"Hg 5d": {"electrons_per_atom": 10.0, "centre_eV": -6.74, "lower_mark_eV": -7.4, "upper_mark_eV": -6.0}, "Sb 5s": {"electrons_per_atom": 1.9, "centre_eV": -9.35, "lower_mark_eV": -11.2, "upper_mark_eV": -3.2}, "Sb 5p": {"electrons_per_atom": 3.1, "centre_eV": -3.65, "lower_mark_eV": null, "upper_mark_eV": -1.1}, "Br 4p": {"electrons_per_atom": 5.5, "centre_eV": -2.96, "lower_mark_eV": -5.4, "upper_mark_eV": -1.7}}, "states_at_the_fermi_level_per_eV_per_atom": 0.12, "mean_states_per_eV_per_atom_in_ranges_from_the_fermi_level": {"−1.5 to 0 eV": 0.25, "−0.3 to 0 eV": 0.13, "0 to 0.3 eV": 0.13, "0 to 1.5 eV": 0.16}, "shares_at_the_fermi_level_percent": {"Sb 5p": 30, "Br 4p": 15, "Sb 5s": 5, "Hg 5d": 2, "the rest": 48}, "states_at_the_fermi_level_per_eV_per_atom_of_its_element": {"Hg 5d": 0.005, "Sb 5s": 0.037, "Sb 5p": 0.22, "Br 4p": 0.042}}, "structure": {"cell": {"a": 6.325, "b": 6.709, "c": 9.588, "alpha": 66.56, "beta": 79.65, "gamma": 76.77}, "sites": [["Hg", "1a", 0, 0, 0], ["Hg", "2i", 0.0447, 0.4736, 0.3595], ["Hg", "2i", 0.3841, 0.929, 0.3181], ["Sb", "2i", 0.1149, 0.2597, 0.1314], ["Br", "1h", 0.5, 0.5, 0.5], ["Br", "2i", 0.2257, 0.9683, 0.6365], ["Br", "2i", 0.4501, 0.3284, -0.0864]], "relaxed_in": "r²SCAN+rVV10", "starting_structure": "a calculated one from the Alexandria database"}, "ground_state": {"method": "r²SCAN+rVV10", "program": "our DFT code", "energy_above_hull_meV_per_atom": 112, "magnetic_order": "none"}, "notes_on_the_results": {"notes": ["Part of Sb 5p lies far down, among the s bands, which pull its lower mark down to −8.0 eV, so that isn't given as a value.", "Within 1.5 eV of the Fermi level the density of states, per eV and atom and averaged over about 0.1 eV, is highest (0.55) at the lower end of that range. Within 1.5 eV of the Fermi level it is lowest (0.086) at −0.65 eV.", "The rest of the states lies in shells that aren't named, such as most elements' outer s, or in no orbital, as between the atoms. At the Fermi level it is so large that the named shells are a poor description. Most metals' empty p shells aren't projected on, so their neighbours' counts and shares take in part of that weight.", "The remaining notes are on the crystal's structure and ground state.", "The crystal's relaxation moved far from the starting structure."]}, "run_times": {"this_property": ["Our DFT code, r²SCAN+rVV10 single point with density of states (12 atoms, 144 k-points, 968-point k-mesh for the density of states): 2.2 min on 16 vCPUs (Intel Xeon)."]}}